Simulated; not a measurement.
{"formula": "LiBr", "space_group": "Fm-3m", "property": "Bader charges", "method": {"name": "r²SCAN, with Bader's analysis of the density", "program": "our DFT code", "known_error": "In our tests on over 100 crystals, our DFT code's and VASP's mean charges of an element differed by 0.01 e in the median, and by about 0.3 e at most, in perchlorates, where our DFT code's match a calculation with all the electrons."}, "notes": ["A Bader charge is not an oxidation state: in a salt it's usually smaller, and in an alloy it also counts how the atoms share the space.", "Our own script averages the atoms' charges, and gives any maximum of the density on a bond between two like atoms of a non-metal or metalloid to those atoms.", "The remaining notes are on the crystal's structure and ground state.", "A real form can lie above another if it is made at high pressure or temperature. DFT can also misrank two forms, as r²SCAN puts rutile above anatase, and hcp Co above bcc.", "The gap of a halide in r²SCAN is typically 25 to 35% too narrow, by our tests."], "caution": "The crystal's structure or ground state is in some doubt; see the notes after the results.", "structure": {"cell": {"a": 5.48}, "sites": [["Li", "4a", 0, 0, 0], ["Br", "4b", 0.5, 0.5, 0.5]], "relaxed_in": "r²SCAN", "starting_structure": "a measured one from the Crystallography Open Database"}, "values": {"mean_charges_e": {"Li": 0.91, "Br": -0.91}, "mean_basin_volumes_Å3": {"Li": 3.9, "Br": 37.2}}, "ground_state": {"method": "r²SCAN", "program": "our DFT code", "energy_above_hull_meV_per_atom": 7, "magnetic_order": "none"}, "notes_on_the_results": {"notes": ["The remaining notes are on the crystal's structure and ground state.", "The crystal lies 7 meV per atom above another structure of this formula, one from the Materials Project in space group P6_3mc.", "The competing phase LiBr in space group P6_3mc has its ions in tetrahedra, and isn't the usual form, which is rock salt."]}, "run_times": {"this_property": ["Our DFT code, r²SCAN single point with Bader charges (2 atoms, 1,024 k-points): 2 s on 4 vCPUs (AMD EPYC)."]}}